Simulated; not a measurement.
{"formula": "Ca2La2CuTi3O12", "space_group": "P4/mmm", "property": "magnetic ground state among collinear orders", "method": {"name": "r²SCAN+U (U = 3 eV on Cu and 1.4 eV on Ti)", "program": "dft", "known_error": "It can choose the wrong order, or give one to a crystal that really has none, and on three antiferromagnets of divalent Cu in our tests, r²SCAN with a U made the strongest coupling 1.3 to 1.9 times the measured one. Its competing phases and elements may have used any of our builds. Put on one zero, their energies agreed within 0.13 meV per atom in nine of ten, but about one magnetic run in fifty ended in another state."}, "notes": ["The moments are spins alone, and a site's is that within a sphere whose radius is about 0.4 of its atom's shortest bond.", "In our tests on ten oxides and oxychlorides of divalent Cu, the gap in r²SCAN with a U missed measured ones by 0.4 eV on average, and was from 1.0 too narrow to 0.4 too wide."], "caution": "Some of these results are doubtful; see the notes after them.", "values": {"magnetic_order": "antiferromagnetic", "kind_of_order_is_decided_in_this_method": true, "net_moment_μB_per_formula_unit": 0.0, "site_moments_μB": {"Cu": [0.6, -0.6]}, "list_of_orders": [{"order": "the ground state's order (spins opposed in all of the Cu–Cu pairs at 3.83 Å and none at 16.87 Å)", "energy_meV_per_magnetic_atom": -183}, {"order": "spins opposed in all of the Cu–Cu pairs at 3.83 Å and all at 16.87 Å", "energy_meV_per_magnetic_atom": -183}, {"order": "spins opposed in half of the Cu–Cu pairs at 3.83 Å and none at 16.87 Å", "energy_meV_per_magnetic_atom": -85}, {"order": "spins opposed in half of the Cu–Cu pairs at 3.83 Å and all at 16.87 Å", "energy_meV_per_magnetic_atom": -84}, {"order": "parallel spins", "energy_meV_per_magnetic_atom": 0}]}, "structure": {"cell": {"a": 3.827, "c": 16.891}, "sites": [["Ca", "2g", 0, 0, 0.0906], ["La", "2g", 0, 0, 0.3716], ["Cu", "1c", 0.5, 0.5, 0], ["Ti", "1d", 0.5, 0.5, 0.5], ["Ti", "2h", 0.5, 0.5, 0.2477], ["O", "2e", 0, 0.5, 0.5], ["O", "2f", 0, 0.5, 0], ["O", "2h", 0.5, 0.5, 0.1436], ["O", "2h", 0.5, 0.5, 0.3853], ["O", "4i", 0, 0.5, 0.2729]], "relaxed_in": "r²SCAN+U (U = 3 eV on Cu and 1.4 eV on Ti)", "starting_structure": "a calculated one from the Open Quantum Materials Database"}, "ground_state": {"method": "r²SCAN+U", "program": "dft", "energy_above_hull_meV_per_atom": 62}, "notes_on_the_results": {"notes": ["By their coarse meshes of k-points, the list's energies can be several meV off.", "Spins are opposed in all of the Cu–Cu pairs at 3.83 Å and in none at 5.41 Å. The spins form alternating (110) layers, 2.7 Å apart. The pairs that O bridges at over 140° are Cu–O–Cu at 3.83 Å (180°), all opposed.", "This is the lowest state found from 13 collinear starts. The list's distances and energies, per Cu, are from rougher runs with fewer k-points, on the structure relaxed from parallel spins. With the two compared states relaxed and with the full k-points, this state lies 187 meV per Cu below parallel spins. The list leaves out further states, from 0.0 up. In the list, the state at 0 is a metal.", "The electrons with a U may settle in several states, and this is the lowest that a search found in this cell."]}}